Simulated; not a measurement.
{"series": "CH* → C* + H* on δ-Ni₂Si(100)", "what_changes": "the layer that covers the face", "about": "These values are gathered from the members' own records, and the series may have further members that aren't given here. A pair of members is compared in the methods that have both. The methods disagree on it if two put it in opposite orders, each by more than any stated margin, and it's otherwise too close to tell if one is within that margin. Signs are counted likewise. A percentage is null where the mean size is within the margin. Agreement between methods doesn't show that they're right.", "quantities": [{"quantity": "the top above the reactants, in eV", "methods_and_checks": ["Plane-wave PAW DFT. rev-vdW-DF2 made the structures and vibrations, from starts that learned potentials proposed, and r²SCAN+rVV10, optB88-vdW and RPBE are single points on those structures. optB88-vdW is close kin to rev-vdW-DF2, so their agreement shows little. RPBE has no dispersion, so it binds large fragments too weakly, to the slab and to each other. A star marks what is adsorbed. Energies are electronic, with no zero-point energy unless they say so. PET-MAD ran with D3 dispersion. A covered cell keeps its whole layer, and no barrier to getting through that is counted. Against 15 barriers of small molecules on Ru, Rh, Ir and NiAl, derived from measurements (three are those of functionals that match molecular beams, one of them RPBE), the mean absolute error was 0.41 eV (46% of the mean size) in rev-vdW-DF2, 0.50 (55%) in r²SCAN+rVV10, 0.35 (39%) in optB88-vdW and 0.16 (18%) in RPBE. On average rev-vdW-DF2 put the 7 from the gas 0.56 eV (77%) too low, the 5 splittings on the surface 0.29 eV (31%) too low and the 3 recombinations 0.28 eV (22%) too high. In rev-vdW-DF2, 29 differences between them of over 0.2 eV (0.87 on average) were 58% off, and 86% had the right sign. So rev-vdW-DF2 missed our pass mark (0.2 eV and 25%, with differences under 50% off and 85% right in sign). RPBE met it. Trends between faces are barely tested. No measured case had a halogen, a precursor or a large ligand, or was on Mo or a silicide. That check is of clean faces. Among spectators only two values were checked, water's binding among O on Ru and CO's barrier to burning among O on Rh (with 0.44 of a layer, against the measured 0.5), and the mean absolute error was 0.18 eV (20% of the mean size) in rev-vdW-DF2, 0.33 (37%) in r²SCAN+rVV10, 0.18 (21%) in optB88-vdW and 0.27 (30%) in RPBE. These are too few for a pass."], "members": [{"member": "none", "rev-vdW-DF2": 1.14, "r²SCAN+rVV10": 1.11, "optB88-vdW": 1.27, "RPBE": 1.18}, {"member": "Si*, 14 in the cell, or 13.4 a nm²", "note": "Its own record lists doubts.", "rev-vdW-DF2": 1.9, "r²SCAN+rVV10": 1.92, "optB88-vdW": 1.93, "RPBE": 1.98}], "agreement": {"margin": 0.05, "all methods but RPBE": {"on_each_member's_sign": {"agree": 2, "disagree": 0}, "on_each_pair's_order": {"agree": 1, "disagree": 0}}, "all methods": {"on_each_member's_sign": {"agree": 2, "disagree": 0}, "on_each_pair's_order": {"agree": 1, "disagree": 0}}, "r²SCAN+rVV10 against rev-vdW-DF2": {"on_each_member's_sign": {"agree": 2, "disagree": 0}, "on_each_pair's_order": {"agree": 1, "disagree": 0}, "mean_difference": -0.005, "mean_absolute_difference_as_percent_of_the_mean_size": 1.6, "mean_absolute_difference_in_changes_between_members_as_percent_of_their_mean_size": 6.6}, "optB88-vdW against rev-vdW-DF2": {"on_each_member's_sign": {"agree": 2, "disagree": 0}, "on_each_pair's_order": {"agree": 1, "disagree": 0}, "mean_difference": 0.08, "mean_absolute_difference_as_percent_of_the_mean_size": 5.3, "mean_absolute_difference_in_changes_between_members_as_percent_of_their_mean_size": 13.2}, "RPBE against rev-vdW-DF2": {"on_each_member's_sign": {"agree": 2, "disagree": 0}, "on_each_pair's_order": {"agree": 1, "disagree": 0}, "mean_difference": 0.06, "mean_absolute_difference_as_percent_of_the_mean_size": 3.9, "mean_absolute_difference_in_changes_between_members_as_percent_of_their_mean_size": 5.3}}}]}